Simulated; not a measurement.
{"formula": "Ga2O3", "space_group": "C2/m", "property": "core-level shift in X-ray photoemission", "of": {"line": "Ga 2p", "reference": "gallium, in space group 64"}, "method": {"name": "r²SCAN without spin–orbit coupling, with a core electron taken out of one atom in a supercell of 60 atoms, and the valence electrons relaxed (ΔSCF). Our own script subtracts the reference crystal's result", "program": "VASP 6.6.1, with our DFT code and pydefect 0.10.1 for a charged supercell's images", "known_error": "In our tests on 16 lines of oxides with a gap, 11 shifts were 0.4 to 1.5 eV above the measured ones, by 1.1 on average, and the others, which were Ti's and those of the narrow-gap Bi₂O₂Se, were up to 0.8 below them."}, "notes": ["The hole leaves the supercell charged. The screening part includes a correction of +0.63 eV for its periodic images, with the electrons' permittivity of 3.7 to 3.8 that our DFT code gives in r²SCAN.", "Counted from the valence band's top, as the known error's measurements of such crystals are too, a shift tells as much of that top as of the atom's charge. Counted from the Fermi level, as most spectra are, the line would lie higher by up to that top's real distance from the conduction band. The top is r²SCAN's, whose error differs between kinds of state, so a small shift between two crystals with unlike tops may be the functional's.", "The sites of Ga are numbered as the structure lists them, and a value without a site is the mean over its atoms.", "A positive shift is a higher binding energy than the reference's. The initial-state part is from the level's depth in the ground state, and the screening part is positive where the hole is screened less well than in the reference. Satellites, vibrations and surfaces are left out.", "The level's depth is from the crystal's own cell, and the screening part from two runs of the supercell with the same settings, with the hole and without. There the hole's atom is a species of its own, and the others may have softer PAW files.", "The reference was calculated at its measured structure.", "The remaining notes are on the crystal's structure and ground state.", "The gap in r²SCAN is typically 20 to 30% too narrow, by our tests."], "structure": {"cell": {"a": 12.255, "b": 3.039, "c": 5.808, "beta": 103.81}, "sites": [["Ga", "4i", 0.0905, 0, 0.2948], ["Ga", "4i", 0.3413, 0, 0.1855], ["O", "4i", 0.1642, 0, 0.6092], ["O", "4i", 0.1733, 0, 0.0635], ["O", "4i", 0.4963, 0, 0.7562]], "relaxed_in": "r²SCAN", "starting_structure": "a measured one from the Crystallography Open Database"}, "values": {"binding_energy_from_the_valence_band_top_eV": 1115.4, "binding_energy_shift_eV": -1.0, "initial_state_part_eV": -3.22, "screening_part_eV": 2.22, "binding_energy_from_the_valence_band_top_by_site_eV": {"Ga1": 1115.43, "Ga2": 1115.37}, "binding_energy_shift_by_site_eV": {"Ga1": -0.97, "Ga2": -1.03}, "initial_state_part_by_site_eV": {"Ga1": -3.16, "Ga2": -3.28}, "screening_part_by_site_eV": {"Ga1": 2.19, "Ga2": 2.26}, "counted_from": "the valence band's top", "reference_counted_from": "the Fermi level"}, "ground_state": {"method": "r²SCAN", "program": "our DFT code", "energy_above_hull_meV_per_atom": 0, "magnetic_order": "none"}, "run_times": {"this_property": ["Our DFT code, r²SCAN DFPT permittivity and Born charges with their ground state (10 atoms, 96 k-points, 96-point k-mesh for the density and further k-points of its own for the field's response): 14 s on 16 vCPUs (AMD EPYC).", "pydefect, image-charge correction: 2 s on 4 vCPUs (AMD EPYC).", "Its runs, timed or not, include those on its reference."]}}